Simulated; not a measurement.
{"formula": "Al2O3", "space_group": "Ia-3", "property": "band gap", "method": {"name": "HSE06, without phonons or spin–orbit coupling, but for the values that name the coupling", "program": "dft"}, "notes": ["HSE06's band edges were sought on its k-mesh, at points where the ground state's bands lie at or near their edges, and where its own levels pointed to a narrower gap. So a place that symmetry doesn't fix is usually taken from those bands, and is only rough.", "Coordinates of k are in the reciprocal axes of the conventional cell."], "values": {"band_gap_eV": 7.32, "gap_type": "indirect", "valence_top_at": "near k = (0.44, 0.36, 0)", "conduction_bottom_at": "Γ", "least_direct_gap_eV": 7.35, "least_direct_gap_at": "Γ", "band_gap_with_spin_orbit_eV": 7.32}, "measured": ["Measured on Al2O3 (α (sapphire), R-3c): band gap 8.8 eV.", "Measured on Al2O3 (α, R-3c): band gap 8.8 eV (300 K).", "Measured on Al2O3 (α (corundum), R-3c): band gap 9.0 eV (approximate value).", "Measured on Al2O3 (R-3c): band gap 8.8 eV.", "Measured on Al2O3 (α, R-3c): band gap 8.8 eV (direct)."], "structure": {"cell": {"a": 8.886}, "sites": [["Al", "8a", 0, 0, 0], ["Al", "24d", 0.2877, 0, 0.25], ["O", "48e", 0.0903, 0.1391, 0.6361]], "relaxed_in": "r²SCAN", "starting_structure": "a calculated one from the Alexandria database"}, "ground_state": {"method": "r²SCAN", "program": "dft", "energy_above_hull_meV_per_atom": 40, "band_gap_eV": 6.31, "magnetic_order": "none"}, "notes_on_the_results": {"notes": ["Spin–orbit coupling doesn't change the gap in r²SCAN on this structure, and so is taken not to change HSE06's.", "The remaining notes are on the crystal's structure and ground state.", "The crystal lies 40 meV per atom above another structure of this formula, a measured one (COD 2300448) in space group R-3c."], "on_the_method": {"known_error": "In our tests on 19 crystals other than halides to which it gave over 6 eV, HSE06 missed the measured gap, mostly an edge of absorption, by 0.65 eV on average, and was usually too narrow."}}, "run_times": {"this_property": ["HSE06 single point with band energies (40 atoms, 3×3×3 k-mesh, bands at 4 k-points): 19 s on 16 vCPUs (AMD EPYC).", "r²SCAN+SOC single point with band energies (40 atoms, 3×3×3 k-mesh, with a search for the band edges over many further k-points): 13 s on 16 vCPUs (AMD EPYC).", "Together these used 8.5 vCPU-minutes.", "Of these, the runs added for a study of the band edges with spin–orbit coupling (methods run: r²SCAN+SOC) used 3.5 vCPU-minutes.", "A calculation may also rest on runs that weren't added for it."]}}